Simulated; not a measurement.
{"material": "amorphous Ge₅₁Ti₄₉ oxide", "family": "optical oxide films and glasses", "design": {"base": "Ti", "second": "Ge", "second_percent": 51, "third": null, "third_percent": 0, "fourth": null, "fourth_percent": 0}, "nominal_atomic_percent": {"Ge": 17.0, "O": 66.67, "Ti": 16.33}, "method": "The learned potential PET-MAD-S 1.6 cooled 6 melts of about 100 atoms (starting temperature 3100 to 3500 K) at 68 to 77 K/ps, with its pressure corrected to DFT's, to 45% of their starting temperature, and then to 300 K in a few ps. r²SCAN+rVV10 then relaxed each glass's atoms and volume at 0 K. Springs kept the hot anions from pairing. So fast a quench leaves more disorder than a real glass has, and the composition may really crystallise or unmix. VASP then calculated the cells in r²SCAN+rVV10 at one k-point, without spin. A cell counts as relaxed if no force is over 0.15 eV/Å. A learned potential proposes how the ions follow a strain or a field, and directions in which it slides are pinned. That can leave one cell's modulus a fifth too high. The moduli are Voigt's averages, an upper bound. Neighbours are counted within 1.32 times the cation's usual distance to its three nearest anions, and their means are over the cations. The mean bond length averages each kind of bond's median. The formation energy is from the elements' crystals and molecules, whose runs had their own cutoff and k-meshes, with no correction. The electrons' responses are plain r²SCAN's. The spectrum is of independent electrons on a finer mesh, with the empty bands raised by HSE06's shift. Tauc's line is fitted where α is 30,000 to 200,000 per cm, and no gap is given where it ends well below the cells' lowest transitions. The index is at 633 nm, from ε∞ in a finite field, with that spectrum's dispersion.", "check_against_measurements": {"summary": "Against measurements on dense films and bulk glasses of oxides and oxynitrides, this method's mean error, and its root-mean-square error in a change, were: density 1% low and 5% (45 cases); Young's modulus 18% low and 21% (29 cases); index 1% high and 3% (34 cases); dielectric constant κ 3% low and 37% (76 cases); Tauc gap 13% low and 23% (31 cases, and 1 with no value). Over amorphous materials of all sorts, they were 1% high and 2% for 50 bond lengths, and 1% high and 13% for 53 coordination numbers. No formation energy or thermal conductivity was compared.", "properties": {"density": {"bar": "met", "least_change_taken_as_resolved": "12%"}, "Young's modulus": {"bar": "missed, with an error in a change of 21% (23% among films), against a bar of 11% and 64% for predicting no change", "least_change_taken_as_resolved": "26%"}, "refractive index": {"bar": "missed, with an error in a change of 4.1% among films, against a bar of 3.5% and 19% for predicting no change", "least_change_taken_as_resolved": "7%"}, "dielectric constant κ": {"bar": "missed, with an error in a change of 37% (45% among films), against a bar of 15% and 90% for predicting no change", "least_change_taken_as_resolved": "57%"}, "Tauc gap": {"bar": "missed, with an error in a change of 23%, against a bar of 9% and 39% for predicting no change", "least_change_taken_as_resolved": "26%"}, "mean bond length": {"bar": "missed, with an error in a change of 2.7% among films, against a bar of 2% and 22% for predicting no change", "least_change_taken_as_resolved": "4%"}, "mean coordination number": {"bar": "missed, with an error in a change of 13% (15% among films), against a bar of 10% and 69% for predicting no change", "least_change_taken_as_resolved": "17%"}}}, "density_g_per_cm3": {"mean": 3.841, "standard_error": 0.067, "cells": 6}, "youngs_modulus_gpa": {"mean": 71.861, "standard_error": 3.416, "cells": 6}, "refractive_index": {"mean": 1.944, "standard_error": 0.019, "cells": 4}, "static_dielectric_constant": {"mean": 11.108, "standard_error": 0.543, "cells": 4}, "tauc_gap_ev": {"mean": 4.513, "standard_error": 0.043, "cells": 4}, "mean_coordination": {"mean": 4.74, "standard_error": 0.028, "cells": 6}, "mean_bond_length_angstrom": {"mean": 1.839, "standard_error": 0.004, "cells": 6}, "formation_energy_ev_per_atom": {"mean": -2.466, "standard_error": 0.005, "cells": 6}, "reuss_lower_bound_on_youngs_modulus_gpa": 62.187, "neighbours": {"Ge": {"O": {"number": 4.245, "median_distance_angstrom": 1.761}}, "O": {"Ge": {"number": 1.082, "median_distance_angstrom": 1.761}, "Ti": {"number": 1.288, "median_distance_angstrom": 1.905}}, "Ti": {"O": {"number": 5.255, "median_distance_angstrom": 1.905}}}, "spectrum": {"note": "Near and below the gap it includes the defect states that so fast a quench leaves.", "photon_energy_ev": [3.5, 4.0, 4.5, 5.0, 5.5, 6.0, 6.5, 7.0, 7.5], "epsilon_2": [0.0, 0.001, 0.033, 0.665, 2.19, 3.563, 3.864, 3.772, 3.734]}, "notes_on_the_results": {"remarks": ["HSE06's highest filled and lowest empty levels at Γ, which may be a defect's, lie 4.51, 4.15, 4.40, 4.65 eV apart in the cells. It puts the six levels on each side of the gap 1.26 eV further apart, on average, than r²SCAN does.", "Tauc's line is fitted to the cells' mean r²SCAN spectrum of independent electrons, raised by that much, where α is 30,000 to 200,000 cm⁻¹. α first reaches 10,000 cm⁻¹ at 4.65 eV and 100,000 cm⁻¹ at 5.10 eV.", "The cells' own indices are 1.924, 1.901, 1.976, 1.976, and those cells' mean density is 3.772 g/cm³."]}, "run_times": ["melt and quench on the learned potential PET-MAD-S 1.6 (with VASP's single points, to correct its pressure), 6 runs (99 to 102 atoms): 7,818 to 10,914 s each on 4 vCPUs (AMD EPYC).", "r²SCAN+rVV10 relaxation in VASP, 6 runs (99 to 102 atoms): 655 to 3,686 s each on 16 vCPUs (AMD EPYC, Intel Xeon).", "r²SCAN response to a field in VASP, 4 runs (99 to 102 atoms): 1,100 to 3,808 s each on 16 vCPUs (AMD EPYC, Intel Xeon).", "r²SCAN+rVV10 force constants in VASP, 4 runs (99 to 102 atoms): 1,418 to 1,933 s each on 16 vCPUs (AMD EPYC, Intel Xeon).", "r²SCAN+rVV10 elastic constants in VASP, 6 runs (99 to 102 atoms): 1,893 to 3,644 s each on 16 vCPUs (AMD EPYC, Intel Xeon).", "HSE06 levels in VASP, 4 runs (99 to 102 atoms): 288 to 493 s each on 16 vCPUs (AMD EPYC, Intel Xeon).", "r²SCAN optical spectrum in VASP, 4 runs (99 to 102 atoms): 711 to 1,314 s each on 16 vCPUs (AMD EPYC, Intel Xeon).", "r²SCAN response to a field in VASP (again, by damped steps, as the Born charges had missed their sum rule) (99 atoms): 4,389 s on 16 vCPUs (AMD EPYC)."]}